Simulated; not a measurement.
{"material": "amorphous SiO₂/largely crystalline HfO₂ with an oxide layer of 50% La and 50% Na", "family": "dipole layers between amorphous silica and largely crystalline hafnia", "design": {"dopant": "Na", "codopant": "La", "share": 50}, "added_cations_1e14_per_cm2": {"La": 3.63, "Na": 3.63}, "method": "Learned potentials made this structure. NEP89 quenched the two films, and PET-MAD relaxed them, and then, with every mass set to 25 u, melted the middle of the stack at 5000 K, held it at 3200 K for 4.5 ps, cooled it to 1400 K in 9 ps and then to 100 K, and relaxed it. r²SCAN at 500 eV (PAW, Γ point, dipole correction) then relaxed it for up to 12 steps, towards 0.12 eV/Å. Atoms tagged 0 stayed where the potentials put them, and those tagged 2 moved as one body. The undoped stacks' and crystalline oxides' values were calculated beforehand in the DFT code, with the same PAW files. A threshold shift is the vacuum step of a blank, which is the same stack with a layer of HfO₂, less this stack's.", "check_against_measurements": "This method missed its check: for six elements, differences between mean shifts were 0.32 V off, where 0.25 was allowed and predicting no change gives 0.44. That supports a large change's direction, and not its size. The other quantities are unchecked. No measured shift was compared for Na.", "limits": "There is no silicon channel, gate metal or fixed charge, and the layer was put at the interface by hand. The potentials have no explicit long-range electrostatics. PET-MAD's energies favour large dipoles more than r²SCAN's do, so it probably exaggerates differences between layers. The slab's free faces can set its gap. The melt's height is fixed by an assumed volume for each oxide, which the added thickness mostly repeats.", "note": "This is one small glass. Its step scatters from glass to glass by 0.6 to 1.2 V, depending on the layer, so only the mean of many is a prediction. A state's shares are as the DFT code divides it among the atoms, and another division would give other shares.", "zero_of_the_shifts": "The blank only adds HfO₂ to HfO₂, which should shift nothing, yet its vacuum step lies 0.26 ± 0.05 V from that of the stack with no layer, for an unknown cause. So the zero of these shifts is unsure by about that much, and those from the blank were mostly more negative than the measured ones.", "threshold_shift_of_all_cells_V": {"mean": -1.167, "standard_error": 0.083, "cells": 125, "mean_from_the_stack_with_no_layer": -0.897}, "r2SCAN": {"vacuum_step_hafnia_less_silica_eV": -0.708, "slab_gap_eV": 4.003, "highest_filled_state_shares": {"O": 0.94, "Si": 0.0, "Hf": 0.06, "La": 0.0, "Na": 0.0}, "lowest_empty_state_shares": {"O": 0.5, "Si": 0.0, "Hf": 0.48, "La": 0.01, "Na": 0.0}, "threshold_shift_V": -0.967, "largest_force_left_eV_per_angstrom": 0.777, "dopants": {"La": {"effective_coordination_number": 5.68, "oxygen_bond_angstrom": 2.433, "share_of_its_oxygens_on_Si": 0.33, "share_of_its_oxygens_on_Hf": 0.81}, "Na": {"effective_coordination_number": 4.07, "oxygen_bond_angstrom": 2.387, "share_of_its_oxygens_on_Si": 0.53, "share_of_its_oxygens_on_Hf": 0.73}}, "Si_O_Si_bridges": 42, "oxygens_on_one_Si": 12, "O_O_bonds": 0}, "structure_from_the_learned_potentials": {"cell_angstrom": [10.5, 10.5, 29.0], "elements": "O O O Si O O O Si Si Si O O O O Si O O O O O O O O O O Si Si O O O Si Si O Si O O Si O O O Si Si Si O Si O O Si O O O O O O O O Si O Si O O Si Si O Si O Si Si O Si O O O Hf O O Hf O O Hf O O O Hf O O Hf Hf Hf O O Hf Hf O O O Hf Hf O O O O O O O Hf O Hf Hf Hf O O O O O O O Hf O O Hf O O Hf O Hf O O O Hf Hf O Hf O O O O O O O O Hf Hf O La O Na Na Na O O La O Na La O O La O O", "tags": "1001110110101101100000101001101011100010000010100111001000101100001101112212211111121222211122112122221221111212122211112211211111112121122221211111111111111111", "positions_angstrom": [[6.716, 1.265, 11.793], [8.244, 7.063, 5.232], [1.873, 1.411, 7.051], [4.056, 9.538, 13.004], [5.063, 4.624, 15.843], [2.508, 6.218, 10.201], [1.326, 9.439, 7.32], [6.7, 5.518, 10.91], [9.778, 2.712, 9.649], [7.905, 9.722, 8.527], [7.109, 4.017, 11.519], [9.821, 8.393, 6.51], [7.22, 2.956, 15.953], [3.585, 0.401, 13.789], [4.308, 3.884, 6.44], [0.663, 0.082, 11.802], [5.926, 2.816, 9.711], [9.495, 9.501, 8.857], [7.973, 9.884, 5.317], [5.726, 4.216, 5.717], [7.394, 2.097, 5.584], [3.8, 10.243, 7.545], [9.618, 0.957, 17.521], [7.485, 3.846, 7.634], [7.57, 5.887, 9.553], [7.238, 3.66, 6.021], [0.405, 1.994, 6.8], [0.331, 2.493, 10.841], [5.198, 5.674, 10.31], [1.698, 5.361, 7.787], [2.352, 1.407, 14.35], [2.68, 9.256, 8.168], [3.542, 3.829, 10.577], [1.51, 9.324, 11.202], [8.39, 2.038, 10.108], [7.784, 0.582, 7.647], [1.443, 4.853, 6.257], [3.001, 4.612, 5.746], [2.866, 9.024, 12.046], [8.394, 4.509, 5.242], [8.338, 4.94, 8.491], [3.43, 1.327, 7.441], [1.965, 6.646, 8.726], [0.536, 7.417, 8.783], [6.895, 10.128, 11.56], [4.382, 4.26, 8.044], [9.487, 4.286, 9.436], [0.031, 8.687, 7.913], [7.431, 8.528, 7.489], [2.125, 9.573, 9.701], [8.165, 9.454, 12.282], [5.36, 9.508, 20.115], [0.649, 3.451, 6.164], [0.347, 5.81, 5.453], [7.079, 9.756, 9.926], [4.195, 2.248, 6.353], [9.213, 5.822, 5.768], [9.158, 5.789, 7.395], [7.036, 2.528, 10.829], [9.852, 1.128, 5.92], [3.783, 5.744, 12.515], [0.385, 1.643, 12.241], [8.248, 0.815, 6.093], [3.086, 7.684, 8.108], [8.273, 8.459, 6.074], [10.147, 2.132, 8.196], [3.727, 5.401, 10.968], [4.434, 3.28, 9.346], [3.798, 1.894, 8.913], [6.597, 4.363, 16.459], [6.946, 6.54, 12.09], [1.726, 2.099, 13.015], [9.286, 1.053, 21.492], [5.362, 9.889, 22.193], [6.394, 4.538, 18.11], [4.088, 2.747, 23.39], [5.561, 6.21, 21.88], [8.219, 9.599, 20.387], [9.739, 7.775, 20.901], [10.306, 7.789, 18.724], [1.247, 0.81, 15.364], [9.536, 5.265, 18.786], [2.077, 5.618, 15.433], [2.982, 7.772, 23.137], [3.297, 10.4, 18.732], [1.194, 4.423, 21.697], [5.455, 2.677, 21.85], [7.915, 1.01, 23.028], [0.524, 6.419, 21.68], [6.934, 0.171, 18.371], [5.368, 2.556, 19.8], [4.517, 4.298, 19.244], [2.741, 4.426, 23.0], [3.542, 9.727, 23.585], [9.109, 4.03, 21.235], [7.336, 6.884, 20.743], [0.123, 2.621, 21.957], [4.977, 0.899, 18.545], [6.161, 8.158, 22.682], [7.01, 5.997, 23.378], [3.948, 4.33, 21.355], [6.476, 4.395, 21.473], [7.54, 5.594, 15.911], [8.876, 9.531, 22.991], [1.287, 8.368, 22.227], [0.877, 4.374, 18.921], [3.465, 7.808, 16.602], [5.029, 8.925, 16.128], [7.911, 4.521, 19.606], [8.136, 7.632, 22.552], [9.049, 9.41, 15.182], [9.284, 2.68, 23.51], [5.431, 9.642, 12.116], [1.61, 2.756, 23.562], [1.712, 6.181, 23.441], [1.266, 0.764, 22.022], [10.302, 6.853, 16.735], [6.926, 8.507, 19.377], [4.987, 0.336, 16.551], [1.329, 8.594, 17.74], [10.373, 9.86, 21.429], [4.015, 7.8, 21.479], [0.074, 9.915, 19.466], [8.426, 7.504, 15.921], [6.299, 0.067, 23.768], [2.996, 4.082, 16.395], [1.114, 8.409, 14.308], [5.045, 6.144, 19.801], [8.422, 8.057, 17.968], [1.599, 7.507, 15.963], [8.585, 0.784, 19.228], [0.695, 2.626, 19.808], [8.048, 4.323, 22.876], [4.315, 8.415, 14.13], [6.579, 0.948, 21.464], [1.154, 6.472, 19.707], [8.122, 2.696, 19.214], [6.809, 2.762, 23.358], [9.44, 6.056, 22.888], [3.965, 0.95, 21.514], [4.166, 6.038, 23.399], [9.818, 8.744, 13.416], [2.841, 1.146, 23.161], [1.073, 3.532, 17.12], [1.429, 0.895, 17.856], [9.199, 7.04, 14.067], [5.275, 2.014, 15.109], [1.887, 6.823, 12.816], [8.907, 7.617, 10.622], [9.631, 1.701, 13.232], [0.434, 8.16, 11.567], [8.952, 1.218, 15.422], [3.903, 2.703, 17.802], [10.2, 4.838, 15.594], [5.604, 6.335, 13.956], [3.135, 2.621, 15.072], [2.837, 5.008, 18.36], [3.514, 8.011, 19.112], [5.62, 8.19, 17.858], [6.608, 8.066, 15.252]]}, "structure_after_r2SCAN": {"cell_angstrom": [10.5, 10.5, 29.0], "elements": "O O O Si O O O Si Si Si O O O O Si O O O O O O O O O O Si Si O O O Si Si O Si O O Si O O O Si Si Si O Si O O Si O O O O O O O O Si O Si O O Si Si O Si O Si Si O Si O O O Hf O O Hf O O Hf O O O Hf O O Hf Hf Hf O O Hf Hf O O O Hf Hf O O O O O O O Hf O Hf Hf Hf O O O O O O O Hf O O Hf O O Hf O Hf O O O Hf Hf O Hf O O O O O O O O Hf Hf O La O Na Na Na O O La O Na La O O La O O", "tags": "1001110110101101100000101001101011100010000010100111001000101100001101112212211111121222211122112122221221111212122211112211211111112121122221211111111111111111", "positions_angstrom": [[6.813, 1.39, 11.82], [8.244, 7.063, 5.232], [1.873, 1.411, 7.051], [4.4, 10.045, 12.912], [5.776, 5.474, 15.59], [2.5, 6.201, 10.175], [1.326, 9.439, 7.32], [6.724, 5.605, 10.899], [9.818, 2.757, 9.644], [7.905, 9.722, 8.527], [7.113, 4.096, 11.513], [9.821, 8.393, 6.51], [7.603, 3.542, 15.763], [4.119, 1.118, 13.23], [4.308, 3.884, 6.44], [1.238, 0.377, 11.789], [5.934, 2.84, 9.706], [9.495, 9.501, 8.857], [7.973, 9.884, 5.317], [5.726, 4.216, 5.717], [7.394, 2.097, 5.584], [3.8, 10.243, 7.545], [10.396, 1.692, 17.315], [7.485, 3.846, 7.634], [7.56, 5.889, 9.523], [7.238, 3.66, 6.021], [0.405, 1.994, 6.8], [0.353, 2.641, 10.876], [5.21, 5.761, 10.339], [1.698, 5.361, 7.787], [3.029, 2.092, 14.073], [2.68, 9.256, 8.168], [3.601, 3.87, 10.609], [1.918, 9.514, 11.203], [8.418, 2.114, 10.097], [7.784, 0.582, 7.647], [1.443, 4.853, 6.257], [3.001, 4.612, 5.746], [3.38, 9.36, 11.874], [8.394, 4.509, 5.242], [8.338, 4.94, 8.491], [3.43, 1.327, 7.441], [1.965, 6.646, 8.726], [0.536, 7.417, 8.783], [7.193, 10.275, 11.542], [4.382, 4.26, 8.044], [9.518, 4.321, 9.421], [0.031, 8.687, 7.913], [7.431, 8.528, 7.489], [2.266, 9.717, 9.649], [8.582, 9.773, 12.128], [6.294, 10.052, 19.899], [0.649, 3.451, 6.164], [0.347, 5.81, 5.453], [7.105, 9.864, 9.927], [4.195, 2.248, 6.353], [9.213, 5.822, 5.768], [9.158, 5.789, 7.395], [7.069, 2.621, 10.807], [9.852, 1.128, 5.92], [3.739, 5.945, 12.476], [0.718, 1.864, 12.265], [8.248, 0.815, 6.093], [3.086, 7.684, 8.108], [8.273, 8.459, 6.074], [10.147, 2.132, 8.196], [3.732, 5.465, 10.971], [4.432, 3.285, 9.352], [3.798, 1.894, 8.913], [7.255, 5.032, 16.223], [7.047, 6.645, 12.048], [1.94, 2.637, 12.975], [10.166, 1.699, 21.226], [6.242, 10.536, 21.927], [7.168, 5.2, 17.876], [4.969, 3.393, 23.124], [6.442, 6.857, 21.614], [9.047, 10.245, 20.089], [10.616, 8.439, 20.643], [11.156, 8.438, 18.402], [2.395, 1.34, 15.303], [10.393, 5.79, 18.408], [2.979, 6.381, 15.142], [3.862, 8.419, 22.871], [4.417, 11.086, 18.099], [2.074, 5.069, 21.431], [6.336, 3.323, 21.584], [8.796, 1.657, 22.762], [1.404, 7.066, 21.414], [7.847, 1.014, 17.956], [6.105, 3.178, 19.491], [5.36, 4.978, 18.982], [3.622, 5.072, 22.734], [4.423, 10.374, 23.319], [10.008, 4.735, 20.958], [8.261, 7.44, 20.481], [1.004, 3.268, 21.691], [5.929, 1.774, 17.908], [7.041, 8.805, 22.416], [7.89, 6.644, 23.112], [4.828, 4.976, 21.088], [7.356, 5.042, 21.207], [8.469, 6.017, 15.798], [9.756, 10.178, 22.724], [2.168, 9.014, 21.961], [1.738, 4.996, 18.71], [4.34, 8.268, 16.565], [5.805, 9.516, 15.942], [8.759, 5.224, 19.348], [9.017, 8.278, 22.286], [9.438, 9.891, 15.113], [10.165, 3.326, 23.244], [5.882, 9.642, 12.303], [2.491, 3.402, 23.296], [2.592, 6.828, 23.175], [2.146, 1.41, 21.756], [11.172, 7.554, 16.445], [7.814, 9.039, 19.163], [6.136, 0.966, 15.92], [2.176, 9.336, 17.486], [11.253, 10.507, 21.163], [4.896, 8.446, 21.213], [0.908, 10.613, 19.212], [9.056, 7.971, 15.639], [7.18, 0.714, 23.502], [3.735, 4.743, 16.074], [1.622, 9.19, 14.186], [5.942, 6.812, 19.534], [9.245, 8.574, 17.732], [2.463, 8.294, 15.708], [9.43, 1.492, 19.053], [1.543, 3.235, 19.565], [8.928, 4.97, 22.609], [4.403, 9.182, 14.291], [7.459, 1.595, 21.198], [1.95, 7.087, 19.406], [8.872, 3.382, 19.057], [7.69, 3.409, 23.092], [10.32, 6.702, 22.622], [4.846, 1.597, 21.248], [5.047, 6.685, 23.133], [10.34, 9.56, 13.334], [3.721, 1.793, 22.895], [1.928, 4.164, 16.886], [2.223, 1.483, 17.596], [9.824, 7.662, 13.835], [5.957, 2.616, 14.371], [1.686, 6.831, 12.987], [9.137, 7.553, 11.366], [10.056, 1.434, 13.312], [0.814, 8.445, 11.62], [8.926, 1.552, 15.656], [4.858, 3.415, 17.28], [10.722, 5.35, 15.92], [5.495, 6.993, 13.756], [3.854, 3.417, 14.553], [3.666, 5.58, 18.117], [4.425, 8.743, 18.888], [6.544, 8.923, 17.621], [7.091, 8.365, 14.986]]}, "run_times": ["melt and quench of 2 cells with the learned potential PET-MAD, 64 runs (160 atoms): 2,275 to 6,032 s each on 4 vCPUs (AMD EPYC, Intel Xeon).", "r²SCAN relaxation, 125 runs (160 atoms): 146 to 963 s each on 16 vCPUs (AMD EPYC, Intel Xeon).", "HSE06 single point, 4 runs (160 atoms): 442 to 851 s each on 16 vCPUs (AMD EPYC, Intel Xeon)."]}